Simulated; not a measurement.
{"formula": "Fe4Pd15Cu", "space_group": "P4/mmm", "property": "magnetic ground state among collinear orders", "method": {"name": "r²SCAN", "program": "dft", "known_error": "On metals of V to Ni other than oxides and halides in our tests, it told rightly whether a magnet has a net moment or is an antiferromagnet in 82 of 96, made strong magnets' net moments 14% too large on average, and gave moments to 13 of 22 that have no magnetic order. Its competing phases and elements may have used any of our builds. Put on one zero, their energies agreed within 0.13 meV per atom in nine of ten, but about one magnetic run in fifty ended in another state."}, "notes": ["The moments are spins alone, and a site's is that within a sphere whose radius is about 0.4 of its atom's shortest bond.", "A label such as Fe1 counts that element's sites, in the structure's order.", "Moments that are too large can reverse the polarisation's sign, as they do in iron.", "r²SCAN puts the magnetic metals Cr, Fe and Co too low in energy beside many of their compounds, so one that has been made can seem unstable, most of all where that element is among its competing phases.", "In our tests r²SCAN made most magnetic metals' net moments too large, a few by over half. A weak moment can be several times too large, and even a large one may not be real."], "caution": "Some of these results are doubtful; see the notes after them.", "structure": {"cell": {"a": 3.858, "c": 19.266}, "sites": [["Fe", "2g", 0, 0, 0.1969], ["Fe", "2g", 0, 0, 0.3996], ["Pd", "1c", 0.5, 0.5, 0], ["Pd", "2e", 0, 0.5, 0.5], ["Pd", "2h", 0.5, 0.5, 0.2003], ["Pd", "2h", 0.5, 0.5, 0.3999], ["Pd", "4i", 0, 0.5, 0.1008], ["Pd", "4i", 0, 0.5, 0.2999], ["Cu", "1a", 0, 0, 0]], "relaxed_in": "r²SCAN", "starting_structure": "a calculated one from the Alexandria database"}, "values": {"magnetic_order": "ferromagnetic", "kind_of_order_is_decided_in_this_method": true, "net_moment_μB_per_formula_unit": 18.54, "magnetisation_T": 0.75, "site_moments_μB": {"Fe1": 3.55, "Fe2": 3.56, "Pd1": 0.27, "Pd2": 0.35, "Pd3": 0.35, "Pd4": 0.36, "Pd5": 0.32, "Pd6": 0.36}, "spin_polarisation_at_fermi_level_percent": -54, "list_of_orders": [{"order": "parallel spins", "energy_meV_per_magnetic_atom": 0}, {"order": "spins opposed in none of the Fe1–Fe1 pairs at 3.86 Å, none of the Fe2–Fe2 pairs at 3.86 Å, none of the Fe1–Fe2 pairs at 3.90 Å and all of the Fe1–Fe1 pairs at 7.59 Å", "energy_meV_per_magnetic_atom": 17.6}, {"order": "spins opposed in none of the Fe1–Fe1 pairs at 3.86 Å, 1/5 of the Fe2–Fe2 pairs at 3.86 Å, none of the Fe1–Fe2 pairs at 3.90 Å and none of the Fe1–Fe1 pairs at 7.59 Å", "energy_meV_per_magnetic_atom": 47}, {"order": "spins opposed in all of the Fe1–Fe1 pairs at 3.86 Å, 4/5 of the Fe2–Fe2 pairs at 3.86 Å, none of the Fe1–Fe2 pairs at 3.90 Å and none of the Fe1–Fe1 pairs at 7.59 Å", "energy_meV_per_magnetic_atom": 134}]}, "ground_state": {"method": "r²SCAN", "program": "dft", "energy_above_hull_meV_per_atom": 18}, "notes_on_the_results": {"notes": ["By their coarse meshes of k-points, the list's energies can be several meV off.", "The polarisation is averaged over about 0.1 eV, and is negative since it favours the minority spin.", "This is the lowest state found from 27 collinear starts. The list's distances and energies, per Fe, are from rougher runs with fewer k-points, on the structure relaxed from parallel spins. With the two compared states relaxed and with the full k-points, the best other state lies 14.8 meV per Fe higher. The list leaves out further states, from +54 up."]}}